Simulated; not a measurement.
{"formula": "CsAuBr3", "space_group": "I4/mmm", "property": "the gap and the moments in HISS, a hybrid with two range separations", "method": {"name": "a middle-range hybrid, starting from the crystal as relaxed in r²SCAN+rVV10", "program": "dft", "run_in": "HISS", "in_general": "HISS has exact exchange only at middle range (Lucero et al., 2012). Spin–orbit coupling and zero-point motion are left out. Allowing for those, in our tests it usually beat HSE06 in main-group semiconductors above 1.5 eV (tetrahedral ones mostly within 0.3), copper and silver halides, and wide-gap ionic crystals, though there it stays too narrow. Narrower gaps were too wide, and transition-metal oxides' by up to 3 eV. The DFT code gives the levels and the moments, and our own scripts find the band edges among them.", "caveats": ["The authors of HISS fitted its three parameters partly to the band gaps of a small set of solids, and this crystal may have been among them."]}, "notes": ["The DFT code calculated the crystal as relaxed in r²SCAN+rVV10, with no atom moved, in HISS, which has exact exchange only at middle range, on PBE: at most 36%, where two electrons are 0.8 Å apart, and none where they meet or are far apart."], "structure": {"cell": {"a": 7.677, "c": 11.26}, "sites": [["Cs", "4d", 0, 0.5, 0.25], ["Au", "2a", 0, 0, 0], ["Au", "2b", 0, 0, 0.5], ["Br", "4e", 0, 0, 0.2174], ["Br", "8h", 0.2704, 0.2704, 0]], "relaxed_in": "r²SCAN+rVV10", "starting_structure": "a calculated one from the Materials Project"}, "values": {"band_gap_by_HISS_in_eV": 0.92, "excess_of_the_least_direct_gap_over_the_band_gap_by_HISS_in_eV": 0.05}, "notes_on_the_results": {"notes": ["Band gap (HISS): 0.92 eV, indirect, from a point near k = (0.4, 0, 0) to a point near k = (0.49, 0, 0.08). At their nearest, the two edges' k-points lie 0.09 Å⁻¹ apart. The least direct gap is 0.97 eV, at a point near k = (0.45, 0, 0.03). r²SCAN+rVV10's own gap is 0.42 eV, and its least direct gap is 0.46 eV. Here k is in the reciprocal axes of the conventional cell."]}, "run_times": {"this_calculation": ["HISS single point with band energies (10 atoms, 75 k-points, bands at 3 k-points): 1.7 min on 16 vCPUs (AMD EPYC)."]}}